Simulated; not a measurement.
{"formula": "Ca2YbSbO6", "space_group": "Pc", "property": "Bader charges", "method": {"name": "r²SCAN, with Bader's analysis of the density", "program": "our DFT code", "known_error": "In our tests on over 100 crystals, our DFT code's and VASP's mean charges of an element differed by 0.01 e in the median, and by about 0.3 e at most, in perchlorates, where our DFT code's match a calculation with all the electrons."}, "notes": ["A Bader charge is not an oxidation state: in a salt it's usually smaller, and in an alloy it also counts how the atoms share the space.", "Our own script averages the atoms' charges, and gives any maximum of the density on a bond between two like atoms of a non-metal or metalloid to those atoms.", "The values leave out spin–orbit coupling.", "The remaining notes are on the crystal's structure and ground state.", "r²SCAN binds trivalent Yb too weakly, by about 0.6 eV for each Yb atom beyond its usual error, and divalent YbCl₂ by 0.4, in our tests against measurement. It also puts Yb's filled 4f levels too high, which narrows the gap of a compound of divalent Yb or closes it.", "Beside the open 4f shell of trivalent Ce, Eu or Yb, the gap in r²SCAN usually opens at the 4f levels, and was 4 to 8 times too narrow in our tests on five oxides.", "With spin–orbit coupling a gap in r²SCAN is usually too narrow, so it needn't be nearer the real one than the gap without.", "r²SCAN can choose the wrong magnetic order, or give one to a crystal that really has none."], "caution": "The crystal's structure or ground state is in some doubt; see the notes after the results.", "values": {"mean_charges_e": {"Ca": 1.59, "Yb": 2.16, "Sb": 3.04, "O": -1.4}, "mean_basin_volumes_Å3": {"Ca": 11.6, "Yb": 12.7, "Sb": 8.9, "O": 14.1}}, "structure": {"cell": {"a": 5.533, "b": 5.817, "c": 9.692, "beta": 123.83}, "sites": [["Ca", "2a", 0, 0.2017, 0], ["Ca", "2a", 0.2292, 0.2515, 0.7437], ["Yb", "2a", 0.4483, 0.3055, 0.4763], ["Sb", "2a", 0.7349, 0.2394, 0.2501], ["O", "2a", 0.009, 0.4923, 0.8401], ["O", "2a", 0.0891, 0.0659, 0.3107], ["O", "2a", 0.395, 0.4089, 0.2132], ["O", "2a", 0.5092, 0.0571, 0.6705], ["O", "2a", 0.6231, 0.3289, 0.024], ["O", "2a", 0.822, 0.1733, 0.4776]], "relaxed_in": "r²SCAN", "starting_structure": "a guess, made by putting other elements into another crystal's structure, and relaxing or resizing it with learned potentials"}, "ground_state": {"method": "r²SCAN", "program": "our DFT code", "energy_above_hull_meV_per_atom": 0, "magnetic_order": "ferromagnetic", "kind_of_order_is_decided_in_this_method": false}, "notes_on_the_results": {"notes": ["The remaining notes are on the crystal's structure and ground state.", "The magnetic order is undecided, since the lowest states are too close to rank with confidence."]}, "run_times": {"this_property": ["Our DFT code, r²SCAN single point with Bader charges (20 atoms, 150 k-points, spin-polarised): 2.9 min on 16 vCPUs (AMD EPYC)."]}}